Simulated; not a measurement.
{"subject": "A step of wet etching: the Al–N bond of AlF₂(H₂O)–NHAl(OH)₂(H₂O), attacked in water by HF with H₃O⁺, with 3 further water molecules", "context": "The cluster is a free molecule that stands for one site of AlN, with no lattice to hold it. A metal starts with at most four neighbours here, fewer than it has in many solids, and so may react far more easily than its film. Its levels include its uptake of water, which is taken to be fast, so they aren't like for like with a nonmetal's. It can take up only the case's own few waters, which it shares with any second metal, so it may still have too few. The etchant is met in acidified HF. Clusters and etchants are crossed systematically, so this needn't be a workable etch, and one step's rate isn't a film's etch rate.", "cluster_smiles": "[OH][Al]([OH])(<-[OH2])[NH:2][Al:1](<-[OH2])([F])[F]", "etchant_smiles": "[FH:3].[OH3+]", "numbered_atoms": "1 is the centre, 2 leaves it, and 3 or an atom like it attacks. Protons on N, O, S and halogens are free to move, so the names are of the starting forms.", "total_charge": 1, "method": {"search": "A learned potential (OrbMol-v2), with a correction for the solvent that we fitted to DFT, searched at random for the complexes, intermediates and saddles, with protons passing directly or by way of the other molecules. It kept only paths on which the named etchant breaks the named bond, though a water may bind the centre too, and which leave the cluster's other bonds whole. So an attack by another of the molecules, on another bond or on a capping group may be faster. It also left out structures with a further bridge to a metal, which can be much lower. Most of that search ran on a quicker network that we taught to copy the potential, which then refined the lowest. A second search tried more of the waters on each metal, and other ways of sharing them and their protons, at the minima and saddles of the likelier paths, and a third did so again at those that then seemed to decide the barrier. DFT converged those that seemed clearly lower, and ωB97M-V chose among them. B3LYP-D4 binds each of a metal's ligands about 10 kJ/mol more weakly than ωB97M-V. That, and its liking for H₃O⁺, were then allowed for in choosing those forms, the paths and the side wells. All structures are closed shells, so no path by way of radicals, or of the solid's own electrons and holes, was searched.", "structures_and_vibrations": "B3LYP-D4 in PySCF, in a C-PCM continuum of water with SMD's radii (but at least 2 Å for metals), then converged the lowest candidates, followed each saddle downhill to both its ends by relaxations in short steps, and gave the vibrations, by differences of its forces. Its basis is def2-SVP on H to F, and def2-TZVP on heavier atoms without the main groups' f functions, with diffuse functions on N, chalcogens and halogens. Every structure, vibration and energy here is from DFT or beyond. ", "energies": "Final energies are single points by PySCF, in the def2-TZVPD basis with density fitting, in SMD's continuum of water at 25 °C, with SMD18's radii for Br and I and at least 2 Å for each metal. Elements past Kr have def2's scalar-relativistic core potentials, and there is no other relativity, no spin–orbit coupling and no counterpoise correction. The second continuum is C-PCM, with 1.2 times the van der Waals radii (1.32 Å for H, and at least 2.4 Å for metals) and no surface tensions. The values in a vacuum are on the same structures. There most ions with two or more negative charges don't bind their last electrons, which only the basis holds in. CCSD(T) is a composite estimate of its basis limit in a vacuum, with ωB97M-V's solvation energy added: Hartree–Fock in quadruple zeta, MP2's correlation extrapolated from triple and quadruple zeta (both by PySCF), and Psi4's DLPNO-CCSD(T) less its local MP2 in triple zeta, with its normal cut-offs, but for a tight one on pairs and looser ones on triples. The bases are jun-cc-pV(n+d)Z for H, B to F and Al to Cl, cc-pwCVnZ for the d block, and aug-cc-pwCVnZ less its highest diffuse shell for the heavier p block, with core potentials from Cu on. The d block's outer cores and the heavier p block's d shells are correlated, and other cores are frozen. On 14 small reactions of ours, the local approximation was 0.014 eV (0.6% of their mean size) from canonical CCSD(T) on average, and at most 0.04 eV (3%), and bound every complex a little too weakly.", "charges_and_bond_orders": "Charges, Wiberg's bond orders (both in intrinsic atomic orbitals) and frontier levels are ωB97M-V's in SMD. Atoms are numbered by their lines in that point's own structure, and angles are in degrees.", "free_energies": "A free energy adds to each method's energy the zero-point and thermal terms of a rigid rotor and harmonic oscillator, with Grimme's free-rotor entropy for soft modes, at 1 mol/L. Each state is the lowest arrangement that was found for it, with no symmetry number or entropy of conformers, so values are for one bond. Changes of conformer and of hydrogen bonds, the moves of protons away from an intermediate's centre or within the reactants' and products' complexes, and a metal's uptake of water are all taken to be fast.", "barriers_and_rates": "The barrier is the largest rise in free energy along the path, from the separate reactants, their complex, or any intermediate that is reached before that rise's top. B3LYP-D4, with estimated thermal terms, judges which minima off the path are so reached. But where such a minimum seemed deep enough to raise the barrier, and its way in lay within about 30 kJ/mol of that top, ωB97M-V at 25 °C settles it for all methods. Every method's barrier is along the path that is lowest by ωB97M-V, which needn't be its own lowest. Rates are Eyring's, with no tunnelling or recrossing. The continuum is that of pure water at 25 °C at every temperature, which is a rough stand-in for a hot or concentrated bath, and its own entropy is counted in the energy. Bringing molecules together costs a gas's entropy here, so a barrier from the separate reactants probably grows too fast with temperature, by roughly 15 kJ/mol in 100 K, and these rates give no reliable activation energy."}, "known_errors": "These calculations missed their check against measurements, in every method. On 31 measured rates of molecules in water, ωB97M-V's barriers are 13 kJ/mol (17%) off on average, which is over a hundredfold in rate. It orders 49 of 53 clearly different pairs of molecules' rates rightly, but its differences are about as far off as the measured ones are large. Against 19 etch rates of Si, Ge and their compounds, each taken as one site's barrier, it's 27 kJ/mol (30%) off, and orders only 16 of 21 clear pairs rightly, so it doesn't predict selectivities. Its 22 activation energies are 30 kJ/mol (51%) too low on average. No molecule tested an oxidation, fluoride's attack on Si, or any bond of Si or Ge but Si–O, and nothing tested HfO₂, ZrO₂, a low-k film or any III–V compound but AlN. For metals, ωB97M-V's barriers are 15 kJ/mol (29%) too low on average for eight exchanges on dissolved Al and Ga. Against nine etch rates of metals' oxides they are 44 (54%) too low, and order only 8 of 14 clear pairs rightly. In our own tests, three new searches in place of the one, with an earlier and less thorough way of following them up, moved 102 barriers by 4 kJ/mol (6%) on average, 13 of them by over 10, and by at most 26. Converging and vibrating the structures again in a triple-zeta basis on every atom moved 21 smaller cases' barriers by 1.2 kJ/mol (1.4%) on average, and by at most 4. The forces leave out the grid's response. Adding it, on a finer grid, moved 34 structures' free energies by 0.3 kJ/mol on average (0.4% of a typical barrier), and by at most 3.", "separate_reactants": {"about": "The zero of every level is the cluster alone at 1 mol/L, and the etchant together with its waters at 1 mol/L, each in the continuum. That leaves out the coming together of HF and H₃O⁺ from a dilute bath, whose free energy is +21 kJ/mol by ωB97M-V at 1 mol/L, from three waters round each. The cluster's form has NH₂(Al)(Al) and OH(Al) in place of the named form's NH(Al)(Al) and OH₂(Al), since none was found that is clearly lower by ωB97M-V. Its metal has taken up no more water there, so the other levels include any that it then binds.", "cluster": {"centre": "Al6", "centre's_charge": 1.65, "centre's_neighbours": [{"atoms": "Al6–N5", "group": "NH₂(Al), which leaves", "length_ang": 1.907, "bond_order": 0.46, "charge": -1.07, "hydrogen_bonds_accepted": 0}, {"atoms": "Al6–O7", "group": "OH", "length_ang": 1.76, "bond_order": 0.56, "charge": -0.92, "hydrogen_bonds_accepted": 1, "angle_from_the_leaving_atom": 104}, {"atoms": "Al6–F8", "group": "F", "length_ang": 1.698, "bond_order": 0.57, "charge": -0.66, "hydrogen_bonds_accepted": 0, "angle_from_the_leaving_atom": 111}, {"atoms": "Al6–F9", "group": "F", "length_ang": 1.699, "bond_order": 0.56, "charge": -0.66, "hydrogen_bonds_accepted": 0, "angle_from_the_leaving_atom": 107}], "highest_filled_eV": -11.165, "lowest_empty_eV": 0.431}, "etchant_with_its_waters": {"molecules": "HF + H₃O⁺ + 3 H₂O", "highest_filled_eV": -12.274, "imaginary_modes_counted_as_real_per_cm": ["30i"]}}, "mechanism": "binding first: the metal takes a new group, beside its waters or in place of one, and the bond breaks afterwards", "lowest_path_found": [{"point": "the reactants' complex", "molecules": "Al₂H₁₃NO₆F₂²⁺ + F⁻ + 2 H₂O", "free_energy_at_25_C_kJ_per_mol": {"ωB97M-V": -57.3, "PBE0-D3(BJ)": -47.1, "r²SCAN-D4": -57.0, "LC-ωPBE-D3(BJ)": -55.6, "ωB97M-V in C-PCM": -55.1}, "energy_without_thermal_terms_by_ωB97M-V_kJ_per_mol": -145.2, "centre": "Al6", "centre's_charge": 1.62, "centre's_neighbours": [{"atoms": "Al6–N5", "group": "NH₂(Al), which leaves", "length_ang": 1.883, "bond_order": 0.49, "charge": -1.04, "hydrogen_bonds_accepted": 0}, {"atoms": "Al6–F8", "group": "F", "length_ang": 1.701, "bond_order": 0.57, "charge": -0.66, "hydrogen_bonds_accepted": 0, "angle_from_the_leaving_atom": 111}, {"atoms": "Al6–F9", "group": "F", "length_ang": 1.702, "bond_order": 0.56, "charge": -0.66, "hydrogen_bonds_accepted": 0, "angle_from_the_leaving_atom": 109}, {"atoms": "Al6–O14", "group": "OH", "length_ang": 1.766, "bond_order": 0.54, "charge": -0.9, "hydrogen_bonds_accepted": 2, "angle_from_the_leaving_atom": 103}]}, {"point": "saddle 1", "what": "Between the two ends of its descents, Al6–F10 forms and H31 moves from F10 to O1.", "unstable_mode_per_cm": "119i", "that_mode_mostly_changes": ["Al6–F10", "O1–H31"], "free_energy_at_25_C_kJ_per_mol": {"ωB97M-V": -51.1, "PBE0-D3(BJ)": -35.7, "r²SCAN-D4": -50.1, "LC-ωPBE-D3(BJ)": -44.7, "ωB97M-V in C-PCM": -55.9}, "energy_without_thermal_terms_by_ωB97M-V_kJ_per_mol": -135.9, "centre": "Al6", "centre's_charge": 1.58, "centre's_neighbours": [{"atoms": "Al6–N5", "group": "NH₂(Al), which leaves", "length_ang": 1.897, "bond_order": 0.48, "charge": -1.04, "hydrogen_bonds_accepted": 0}, {"atoms": "Al6–F8", "group": "F", "length_ang": 1.741, "bond_order": 0.49, "charge": -0.64, "hydrogen_bonds_accepted": 1, "angle_from_the_leaving_atom": 101}, {"atoms": "Al6–F9", "group": "F", "length_ang": 1.701, "bond_order": 0.57, "charge": -0.65, "hydrogen_bonds_accepted": 0, "angle_from_the_leaving_atom": 116}, {"atoms": "Al6–F10", "group": "FH", "length_ang": 2.586, "bond_order": 0.13, "charge": -0.59, "hydrogen_bonds_accepted": 0, "angle_from_the_leaving_atom": 77}, {"atoms": "Al6–O14", "group": "OH", "length_ang": 1.768, "bond_order": 0.55, "charge": -0.93, "hydrogen_bonds_accepted": 1, "angle_from_the_leaving_atom": 114}], "other_changing_bonds": [{"atoms": "O1–H31", "length_ang": 1.243, "bond_order": 0.38}, {"atoms": "F10–H31", "length_ang": 1.109, "bond_order": 0.44}]}, {"point": "intermediate 1", "what": "an intermediate with the bond whole, and a new group other than water on the metal", "molecules": "Al₂H₁₃NO₆F₃⁺ + 2 H₂O", "free_energy_at_25_C_kJ_per_mol": {"ωB97M-V": -86.0, "PBE0-D3(BJ)": -63.1, "r²SCAN-D4": -78.9, "LC-ωPBE-D3(BJ)": -74.1, "ωB97M-V in C-PCM": -94.6}, "energy_without_thermal_terms_by_ωB97M-V_kJ_per_mol": -182.7, "centre": "Al6", "centre's_charge": 1.57, "centre's_neighbours": [{"atoms": "Al6–N5", "group": "NH₂(Al), which leaves", "length_ang": 1.92, "bond_order": 0.46, "charge": -1.04, "hydrogen_bonds_accepted": 0}, {"atoms": "Al6–O7", "group": "OH₂", "length_ang": 2.013, "bond_order": 0.32, "charge": -0.74, "hydrogen_bonds_accepted": 0, "angle_from_the_leaving_atom": 84}, {"atoms": "Al6–F8", "group": "F", "length_ang": 1.756, "bond_order": 0.47, "charge": -0.64, "hydrogen_bonds_accepted": 1, "angle_from_the_leaving_atom": 116}, {"atoms": "Al6–F9", "group": "F", "length_ang": 1.722, "bond_order": 0.54, "charge": -0.67, "hydrogen_bonds_accepted": 0, "angle_from_the_leaving_atom": 126}, {"atoms": "Al6–F10", "group": "F", "length_ang": 1.793, "bond_order": 0.45, "charge": -0.65, "hydrogen_bonds_accepted": 1, "angle_from_the_leaving_atom": 92}]}, {"point": "saddle 2", "what": "Between the two ends of its descents, Al6–N5 breaks.", "unstable_mode_per_cm": "60i", "that_mode_mostly_changes": ["N5–Al6"], "free_energy_at_25_C_kJ_per_mol": {"ωB97M-V": -37.1, "PBE0-D3(BJ)": -12.3, "r²SCAN-D4": -24.4, "LC-ωPBE-D3(BJ)": -20.2, "ωB97M-V in C-PCM": -54.8}, "energy_without_thermal_terms_by_ωB97M-V_kJ_per_mol": -114.4, "centre": "Al6", "centre's_charge": 1.63, "centre's_neighbours": [{"atoms": "Al6–N5", "group": "NH₂(Al), which leaves", "length_ang": 3.315, "bond_order": 0.07, "charge": -1.09, "hydrogen_bonds_accepted": 0}, {"atoms": "Al6–O7", "group": "OH", "length_ang": 1.755, "bond_order": 0.57, "charge": -0.92, "hydrogen_bonds_accepted": 1, "angle_from_the_leaving_atom": 72}, {"atoms": "Al6–F8", "group": "F", "length_ang": 1.71, "bond_order": 0.54, "charge": -0.67, "hydrogen_bonds_accepted": 0, "angle_from_the_leaving_atom": 179}, {"atoms": "Al6–F9", "group": "F", "length_ang": 1.7, "bond_order": 0.55, "charge": -0.67, "hydrogen_bonds_accepted": 0, "angle_from_the_leaving_atom": 75}, {"atoms": "Al6–F10", "group": "F", "length_ang": 1.721, "bond_order": 0.49, "charge": -0.63, "hydrogen_bonds_accepted": 1, "angle_from_the_leaving_atom": 74}]}, {"point": "the products' complex", "molecules": "AlH₁₂NO₅²⁺ + AlHOF₃⁻ + 2 H₂O", "free_energy_at_25_C_kJ_per_mol": {"ωB97M-V": -142.8, "PBE0-D3(BJ)": -125.2, "r²SCAN-D4": -140.1, "LC-ωPBE-D3(BJ)": -129.5, "ωB97M-V in C-PCM": -151.4}, "energy_without_thermal_terms_by_ωB97M-V_kJ_per_mol": -237.2, "centre": "Al6", "centre's_charge": 1.67, "centre's_neighbours": [{"atoms": "Al6–N5", "group": "NH₃(Al), which leaves", "length_ang": 5.891, "bond_order": 0, "charge": -0.81, "hydrogen_bonds_accepted": 0}, {"atoms": "Al6–O7", "group": "OH", "length_ang": 1.758, "bond_order": 0.55, "charge": -0.91, "hydrogen_bonds_accepted": 2}, {"atoms": "Al6–F8", "group": "F", "length_ang": 1.709, "bond_order": 0.53, "charge": -0.64, "hydrogen_bonds_accepted": 1}, {"atoms": "Al6–F9", "group": "F", "length_ang": 1.693, "bond_order": 0.57, "charge": -0.66, "hydrogen_bonds_accepted": 0}, {"atoms": "Al6–F10", "group": "F", "length_ang": 1.716, "bond_order": 0.51, "charge": -0.63, "hydrogen_bonds_accepted": 1}]}], "barrier": {"at_25_C_kJ_per_mol": {"ωB97M-V": 48.9, "PBE0-D3(BJ)": 50.8, "r²SCAN-D4": 54.5, "LC-ωPBE-D3(BJ)": 53.9, "ωB97M-V in C-PCM": 39.8}, "range_over_the_methods_kJ_per_mol": 14.7, "that_range_as_percent_of_ωB97M-V's_barrier": 30, "by_ωB97M-V_it_runs": "from intermediate 1 to saddle 2", "its_parts_by_ωB97M-V_kJ_per_mol": {"energy_in_a_vacuum": 117.0, "the_continuum": -48.6, "zero_point_energy": -12.1, "thermal_enthalpy": 5.0, "minus_T_times_entropy": -12.4}, "the_same_rise_by_the_structures'_B3LYP-D4_kJ_per_mol": 47.3}, "rates": [{"celsius": 25, "barrier_by_ωB97M-V_kJ_per_mol": 48.9, "log10_of_the_rate_per_second_with_1_mol_per_L_of_etchant_with_its_parts_together": {"ωB97M-V": 4.2, "PBE0-D3(BJ)": 3.9, "r²SCAN-D4": 3.3, "LC-ωPBE-D3(BJ)": 3.4, "ωB97M-V in C-PCM": 5.8}}, {"celsius": 80, "barrier_by_ωB97M-V_kJ_per_mol": 47.0, "log10_of_the_rate_per_second_with_1_mol_per_L_of_etchant_with_its_parts_together": {"ωB97M-V": 5.9, "PBE0-D3(BJ)": 5.6, "r²SCAN-D4": 5.1, "LC-ωPBE-D3(BJ)": 5.2, "ωB97M-V in C-PCM": 7.3}}], "net_reaction": {"about": "That bond's reaction with the neutral reagent, between separate molecules in the continuum with no explicit water, each at 1 mol/L but for water, which is pure. The form of [OH][Al]([OH])(<-[OH2])[NH][Al](<-[OH2])([F])[F] that is used has NH₂(Al)(Al) and OH(Al) in place of the named form's NH(Al)(Al) and OH₂(Al), since none was found that is clearly lower by ωB97M-V. The form of [NH2][Al]([OH])([OH])<-[OH2] that is used has NH₃(Al) and OH(Al) in place of the named form's NH₂(Al) and OH₂(Al), since none was found that is clearly lower by ωB97M-V. Against eight measured equilibria, ωB97M-V's net reactions are 28 kJ/mol (109%) too favourable for the four in which HF replaces a borate's OH, and 6 (47%) off on average for the rest. Against the NBS tables (Wagman et al., J. Phys. Chem. Ref. Data 11, Suppl. 2, 1982), ωB97M-V in SMD hydrates a lone HF 14 kJ/mol (43%) too weakly, and a water 4 kJ/mol (16%) too strongly, which by itself makes the side with HF too high.", "smiles": "F + [OH][Al]([OH])(<-[OH2])[NH][Al](<-[OH2])([F])[F] >> [NH2][Al]([OH])([OH])<-[OH2] + [OH2]->[Al]([F])([F])[F]", "free_energy_at_25_C_kJ_per_mol": {"ωB97M-V": -82.9, "PBE0-D3(BJ)": -74.7, "r²SCAN-D4": -81.9, "LC-ωPBE-D3(BJ)": -78.2, "CCSD(T)": -88.2, "ωB97M-V in C-PCM": -73.0}, "energy_without_thermal_terms_by_ωB97M-V_kJ_per_mol": -71.7}, "starts_in_the_search": 10533, "series": ["MF₂(H₂O)–NHM(OH)₂(H₂O), in which what changes is the element M", "AlF₂(H₂O)–NHAl(OH)₂(H₂O) with each etchant"], "structures_ang": {"the separate cluster": ["O -0.014 -1.773 -0.159", "Al 1.081 -0.529 0.663", "O 1.493 -1.250 2.181", "O 2.445 -0.096 -0.315", "N -0.180 0.907 0.766", "Al -1.293 1.266 -0.740", "O -1.619 -0.323 -1.424", "F -2.704 2.082 -0.268", "F -0.389 2.235 -1.804", "H 0.355 -2.558 -0.596", "H 2.250 -0.906 2.674", "H -0.792 0.728 1.573", "H -2.516 -0.592 -1.665", "H 0.332 1.763 1.015", "H -0.744 -1.342 -0.761", "H 2.294 0.387 -1.139"], "the reactants' complex": ["O 0.843 0.935 1.461", "Al 0.879 0.022 -0.248", "O 1.127 -0.773 -1.936", "O 0.989 -1.679 0.638", "N -1.083 -0.085 -0.443", "Al -2.256 0.124 1.015", "O -0.361 -3.587 -0.441", "F -3.863 0.311 0.489", "F -2.163 -1.257 2.007", "F -0.434 -2.398 -2.719", "O 2.847 0.101 -0.112", "O -0.782 3.417 -0.026", "O 0.973 1.782 -1.022", "O -1.633 1.565 1.822", "H 1.329 0.564 2.214", "H 2.026 -1.033 -2.184", "H 0.451 -2.460 0.252", "H 0.875 -1.706 1.601", "H -1.355 0.597 -1.160", "H -1.254 -3.640 -0.067", "H -0.474 -3.201 -1.359", "H 0.435 -1.510 -2.326", "H 3.297 -0.551 0.451", "H -1.288 -0.993 -0.878", "H 3.264 0.962 0.063", "H -0.414 4.201 0.410", "H -1.159 2.860 0.700", "H 0.330 2.481 -0.658", "H 0.921 1.819 -1.990", "H -0.055 1.256 1.790", "H -2.011 1.876 2.657"], "saddle 1": ["O 0.029 0.542 -1.881", "Al 0.512 0.633 -0.082", "O 2.360 0.178 -0.481", "O 1.138 2.491 -0.327", "N -0.044 -1.246 0.157", "Al -1.881 -1.713 0.226", "O -1.191 1.447 0.373", "F -2.092 -1.929 1.941", "F -2.283 -3.228 -0.435", "F -1.523 -1.176 -2.277", "O 1.039 0.719 1.773", "O -0.719 -0.169 3.458", "O 2.345 -0.485 -3.024", "O -2.972 -0.353 -0.067", "H -0.224 1.375 -2.306", "H 2.847 -0.373 0.152", "H 2.083 2.691 -0.225", "H 0.642 3.235 0.054", "H 0.403 -1.615 1.003", "H -2.000 0.845 0.208", "H -1.283 1.805 1.271", "H 2.534 -0.174 -1.404", "H 0.382 0.384 2.473", "H 0.398 -1.769 -0.606", "H 1.422 1.546 2.106", "H -1.245 -0.847 2.975", "H -0.346 -0.628 4.227", "H 1.416 -0.183 -2.913", "H 2.285 -1.430 -3.232", "H -3.223 -0.237 -0.995", "H -0.810 -0.337 -2.144"], "intermediate 1": ["O -2.331 0.457 0.598", "Al -0.562 0.290 0.953", "O 1.332 0.223 1.421", "O -0.418 -1.464 0.151", "N -0.100 1.372 -0.633", "Al -0.446 0.648 -2.377", "O -2.371 1.004 -1.907", "F -0.842 -1.062 -2.425", "F -0.680 1.561 -3.818", "F 1.295 0.345 -2.680", "O 1.884 -2.751 0.267", "O -0.826 -0.732 2.646", "O -0.610 1.863 2.164", "O 2.843 -0.351 -0.666", "H -2.531 0.744 -0.931", "H 1.581 -0.365 2.152", "H 0.439 -1.983 0.229", "H 0.876 1.674 -0.587", "H -0.638 2.239 -0.527", "H -3.044 0.558 -2.445", "H -1.351 2.481 2.051", "H 3.740 0.001 -0.771", "H 0.194 2.398 2.276", "H 2.415 -2.035 -0.150", "H 1.929 -3.500 -0.346", "H -1.242 -0.275 3.395", "H -0.673 -1.507 -0.801", "H -2.931 -0.197 0.979", "H -1.243 -1.607 2.583", "H 1.978 0.048 0.671", "H 2.332 -0.080 -1.472"], "saddle 2": ["O 1.874 -1.445 1.068", "Al 0.308 -0.568 0.152", "O 0.440 0.918 1.374", "O 1.740 0.303 -0.857", "N -0.989 -1.391 1.158", "Al -3.291 0.872 1.913", "O -1.755 1.400 2.578", "F -4.473 2.055 2.270", "F -3.874 -0.590 2.556", "F -3.240 0.794 0.195", "O 0.385 -2.023 -1.191", "O -0.941 0.365 -1.018", "O 0.531 2.415 -2.043", "O 2.696 -1.606 -2.523", "H 1.489 1.133 -1.334", "H 0.876 1.740 1.103", "H 0.599 2.577 -2.998", "H -1.519 -2.192 0.822", "H -1.752 2.203 3.118", "H 2.720 -1.473 -3.484", "H -0.630 1.195 -1.448", "H -0.927 -1.459 2.171", "H 3.494 -2.114 -2.306", "H 0.241 -2.913 -0.832", "H 1.189 -2.069 -1.767", "H -1.815 0.545 -0.594", "H 2.243 -0.260 -1.495", "H 0.541 3.292 -1.627", "H 1.633 -1.969 1.850", "H -0.427 1.161 1.863", "H 2.634 -0.896 1.326"], "the products' complex": ["O 0.918 -0.621 1.732", "Al -0.459 0.554 0.980", "O 0.896 1.131 -0.281", "O -1.639 -0.124 2.432", "N 0.157 1.977 2.258", "Al 2.117 -2.201 -1.404", "O 1.154 -2.592 0.013", "F 1.153 -2.100 -2.811", "F 3.393 -3.283 -1.665", "F 2.723 -0.619 -1.129", "O -1.172 -0.552 -2.702", "O -0.739 2.132 -2.149", "O -1.709 1.637 0.251", "O -0.991 -0.961 -0.100", "H 1.124 -1.455 1.213", "H 1.601 0.508 -0.574", "H -1.867 -1.070 2.419", "H -2.474 0.354 2.575", "H -0.544 2.204 2.969", "H 0.520 1.556 -1.095", "H 1.075 -3.512 0.305", "H 0.346 2.850 1.756", "H -0.336 -1.013 -2.916", "H -0.974 0.408 -2.752", "H -1.275 2.098 -1.302", "H -0.781 3.039 -2.484", "H 0.871 -0.862 2.671", "H -2.601 1.270 0.192", "H 1.017 1.746 2.763", "H -1.145 -0.772 -1.077", "H -0.360 -1.725 -0.087"]}, "run_times": ["search by a learned potential (OrbMol-v2) plus a model of solvation (31 atoms): 732 s on 32 vCPUs (AMD EPYC).", "convergence of saddles, with the descents to their ends, by B3LYP-D4 in C-PCM water, in PySCF, 5 runs (31 atoms): 488 to 1,197 s each on 16 vCPUs (AMD EPYC, Intel Xeon).", "relaxation of the lowest candidates by B3LYP-D4 in C-PCM water, in PySCF, 7 runs (31 atoms): 132 to 591 s each on 16 vCPUs (AMD EPYC, Intel Xeon).", "search by a learned potential (OrbMol-v2) plus a model of solvation, 10 runs (11 to 31 atoms): 48 to 1,281 s each on 16 vCPUs (AMD EPYC, Intel Xeon).", "vibrations by B3LYP-D4 in C-PCM water, in PySCF, 6 runs (31 atoms): 812 to 1,018 s each on 32 vCPUs (AMD EPYC, Intel Xeon).", "def2-TZVPD single points in PySCF, in four functionals in SMD water, and in ωB97M-V also in C-PCM and a vacuum, 11 runs (31 atoms): 614 to 998 s each on 8 vCPUs (AMD EPYC, Intel Xeon).", "relaxation of the lowest candidates by B3LYP-D4 in C-PCM water, in PySCF (16 atoms): 170 s on 8 vCPUs (AMD EPYC).", "vibrations by B3LYP-D4 in C-PCM water, in PySCF (16 atoms): 253 s on 16 vCPUs (Intel Xeon).", "relaxation of the lowest candidates by B3LYP-D4 in C-PCM water, in PySCF, 8 runs (2 to 15 atoms): 12 to 165 s each on 4 vCPUs (AMD EPYC, Intel Xeon).", "vibrations by B3LYP-D4 in C-PCM water, in PySCF, 4 runs (2 to 15 atoms): 7 to 311 s each on 4 vCPUs (AMD EPYC, Intel Xeon).", "search by a learned potential (OrbMol-v2) plus a model of solvation, 2 runs (2 to 7 atoms): 11 to 107 s each on 4 vCPUs (AMD EPYC).", "def2-TZVPD single points in PySCF, in four functionals in SMD water, and in ωB97M-V also in C-PCM and a vacuum, 5 runs (2 to 16 atoms): 11 to 322 s each on 4 vCPUs (AMD EPYC)."]}